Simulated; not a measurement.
{"formula": "SrIrV2O8", "space_group": "P-3m1", "property": "altermagnetism and spin splitting", "method": {"name": "r²SCAN", "program": "dft", "known_error": "Its classing of a given order agreed with a second analysis for all 137 antiferromagnets in our tests, so it is as sure as the calculated order and structure."}, "notes": ["These values belong to the calculated collinear order, which may well not be the real one, and another order would have others.", "The values leave out spin–orbit coupling.", "The remaining notes are on the crystal's structure and ground state.", "Without a U, r²SCAN can turn an insulating oxide or halide with moments into a metal.", "The magnetic orders were compared without spin–orbit coupling, which is strong on Ir, and can change which is lowest.", "r²SCAN can give a metal moments that are too large, or that the real one lacks, and can choose the wrong order."], "caution": "The crystal's structure or ground state is in some doubt; see the notes after the results.", "values": {"is_altermagnet": false, "largest_spin_moment_within_a_sphere_μB": 0.42}, "structure": {"cell": {"a": 5.507, "c": 6.731}, "sites": [["Sr", "1a", 0, 0, 0], ["Ir", "1b", 0, 0, 0.5], ["V", "2d", "1/3", "2/3", 0.2427], ["O", "2d", "1/3", "2/3", 0.9987], ["O", "6i", 0.1602, 0.8398, 0.3194]], "relaxed_in": "r²SCAN", "starting_structure": "a calculated one from the Alexandria database"}, "ground_state": {"method": "r²SCAN", "program": "dft", "energy_above_hull_meV_per_atom": 81, "magnetic_order": "antiferromagnetic", "kind_of_order_is_decided_in_this_method": false}, "notes_on_the_results": {"notes": ["In the calculated order, spins are parallel out to 5.51 Å, and opposed in all of the Ir–Ir pairs at 6.73 Å and in all at 8.70 Å. The real crystal's pattern can be another.", "It isn't an altermagnet, since a translation takes one spin's atoms to the other's, which makes the two spins' bands the same at every k-point. None of the orders that were searched is one.", "The remaining notes are on the crystal's structure and ground state.", "The magnetic order is undecided, since the lowest states are too close to rank with confidence.", "A distortion to a lower symmetry strains the crystal by up to 0.2% and shifts atoms by up to 0.02 Å, which is averaged out in the structure that is given.", "The ground state's Fermi level lies about 0.4 eV below a gap of about 1.6 eV, with 2 holes between them for every 24 atoms.", "Spin–orbit coupling takes the ground state's largest spin moment from 0.43 to 0.19 μB."]}}